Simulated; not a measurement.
{"formula": "LaCu3Pd4O12", "space_group": "Im-3", "property": "plasma frequency and Fermi velocity", "method": {"name": "r²SCAN+U (U = 3 eV on Cu)", "program": "The DFT code and BoltzTraP2 26.3.1", "known_error": "In our tests on 28 metals, its plasma frequencies missed the measured ones by 13% in the median and were mostly too high, most of all in the magnets Fe and FeSn, at 1.7 and 2.6 times the measured."}, "notes": ["BoltzTraP2 interpolated the bands from 148 irreducible k-points. The sums over the Fermi surface are at 300 K, without spin–orbit coupling. The plasma frequency is Drude's, unscreened. All electrons are taken to have one mean free path λ, which isn't calculated. Correlations that make electrons heavier are left out.", "These figures depend on the U, and this method can leave a real Mott insulator metallic.", "These are the figures of the magnetic order that is given, and can change much with that order.", "The remaining notes are on the crystal's structure and ground state.", "r²SCAN+U can choose the wrong magnetic order, or give one to a crystal that really has none."], "caution": "The crystal's structure or ground state is in some doubt; see the notes after the results.", "values": {"plasma_frequency_eV": 2.13, "rms_fermi_velocity_1e5_m_per_s": 2.76, "resistivity_times_mean_free_path_1e-16_ohm_m2": 33.3, "spin_polarisation_of_current_percent": 26}, "structure": {"cell": {"a": 7.539}, "sites": [["La", "2a", 0, 0, 0], ["Cu", "6b", 0, 0.5, 0.5], ["Pd", "8c", 0.25, 0.25, 0.25], ["O", "24g", 0, 0.1701, 0.3063]], "relaxed_in": "r²SCAN+U (U = 3 eV on Cu)", "starting_structure": "a calculated one from the Alexandria database"}, "ground_state": {"method": "r²SCAN+U", "program": "dft", "energy_above_hull_meV_per_atom": 0, "magnetic_order": "ferromagnetic", "kind_of_order_is_decided_in_this_method": false}, "notes_on_the_results": {"notes": ["The mean plasma frequency is 1.70 eV for the majority spin and 1.30 eV for the minority spin, which add in squares. In these sums the two spins have 0.12 and 0.13 states per eV and atom, with root-mean-square velocities of 3.16 and 2.33 × 10⁵ m/s. With one relaxation time, the current's spin polarisation is 26%, in favour of the majority spin.", "The remaining notes are on the crystal's structure and ground state.", "The magnetic order is undecided, since the lowest states are too close to rank with confidence.", "The crystal comes out as a metal with its U, which suits insulators: a U favours moments, and an order of charges or orbitals that would open a gap can be missed."]}, "run_times": {"this_property": ["r²SCAN+U single point with band energies, 5 runs (20 atoms, 8×8×8 k-mesh, spin-polarised): from 21 s (bands at 24 k-points) to 2.0 min (bands at 148 k-points) on 16 vCPUs, summing to 4.2 min.", "BoltzTraP2, band interpolation and Boltzmann transport, 3 runs (20 atoms, 8 bands): from 3 s (24 irreducible k-points) to 4 s (148 irreducible k-points) on 4 vCPUs (AMD EPYC), summing to 10 s.", "Together these used 69 vCPU-minutes."]}}